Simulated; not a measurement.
{"formula": "BaPdPtSb2", "space_group": "I4/mmm", "property": "Bader charges", "method": {"name": "r²SCAN+rVV10, with Bader's analysis of the density", "program": "our DFT code", "known_error": "In our tests on over 100 crystals, our DFT code's and VASP's mean charges of an element differed by 0.01 e in the median, and by about 0.3 e at most, in perchlorates, where our DFT code's match a calculation with all the electrons."}, "notes": ["Sites are numbered by element in the order of the structure's list, and are given only where an element's atoms differ by 0.05 e or more.", "A Bader charge is not an oxidation state: in a salt it's usually smaller, and in an alloy it also counts how the atoms share the space.", "Our own script averages the atoms' charges, and gives any maximum of the density on a bond between two like atoms of a non-metal or metalloid to those atoms.", "Electrons between the atoms, as in an electride, count as an atom's unless the density has a maximum there.", "The values leave out spin–orbit coupling."], "structure": {"cell": {"a": 4.718, "c": 21.84}, "sites": [["Ba", "4e", 0, 0, 0.1216], ["Pd", "4c", 0, 0.5, 0], ["Pt", "4e", 0, 0, 0.3081], ["Sb", "4d", 0, 0.5, 0.25], ["Sb", "4e", 0, 0, 0.4314]], "relaxed_in": "r²SCAN+rVV10", "starting_structure": "a calculated one, made by putting other elements into a structure from the Materials Project or the Crystallography Open Database and relaxing it with the learned potential PET-OMat"}, "values": {"mean_charges_e": {"Ba": 1.31, "Pd": -0.46, "Pt": -1.12, "Sb": 0.13}, "charges_of_unlike_sites_e": {"Sb1": 0.39, "Sb2": -0.12}, "mean_basin_volumes_Å3": {"Ba": 25.6, "Pd": 22.9, "Pt": 25.3, "Sb": 23.9}}, "ground_state": {"method": "r²SCAN+rVV10", "program": "our DFT code", "energy_above_hull_meV_per_atom": 11, "magnetic_order": "none"}, "run_times": {"this_property": ["Our DFT code, r²SCAN+rVV10 single point with Bader charges (10 atoms, 512 k-points): 18 s on 16 vCPUs (AMD EPYC)."]}}